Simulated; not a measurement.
{"material": "amorphous Hf₀.₆Sc₀.₄O₁.₈ on Si", "family": "amorphous insulators on silicon, germanium and other cubic channels", "design": {"channel": "Si", "host": "Hf", "guest": "Sc", "share": 0.4, "nitrogen": 0}, "what": "one cell of amorphous Hf₀.₆Sc₀.₄O₁.₈", "formula": "Hf21Sc14O63", "method": "Quenched from the melt with the learned potential PET-MAD, which also gave the vibrations, and relaxed with its cell in r²SCAN (our DFT code). The gap with vibrations is from one snapshot, so its difference from the gap at rest is noisy. A gap is at Γ. It passes over one filled level for every 20 anions, and up to as many empty ones that are spread over fewer than ten atoms. The optical permittivity is from r²SCAN in VASP.", "check_against_measurements": {"summary": "This method failed its check, against internal photoemission from one group on 12 channels and photoemission from seven groups on silicon. Between channels, a change in the insulator's conduction edge over the channel's valence edge was 0.68 eV off (root mean square), where 0.5 was allowed and predicting no change gives 0.70. A change of insulator was 0.69 eV off for electrons, against 0.64, and 0.87 for holes, against 0.92. Without silica, both were about twice as far off as predicting no change. Against internal photoemission, the conduction edges of insulators other than silica lay 0.5 eV too low on silicon, on average, and 0.5 eV too high on germanium. Barriers for holes were 0.7 eV too high on average, and Al₂O₃'s and HfO₂'s on silicon 0.9 to 2.3 eV too high. Nine of the alloy channels weren't compared, SiGe among them. The channel's gap, which the barrier for electrons subtracts, is unchecked, as are the density, the permittivity and the bonds.", "properties": {}}, "caveats": ["By our own rule, a cell is partly crystallised if its cations' strongest Bragg peak is over half a perfect crystal's. Glassy ones have 0.15 to 0.4 of it, and some lie between.", "The hybrid's gaps of these glasses can miss those of real films by about 2 eV either way. Silica's is 9.9 eV against a measured 8.9 (Afanas'ev and Stesmans, 2000)."], "quench_ps": 14.4, "partly_crystallised": false, "density_g_cm3": 7.132, "optical_permittivity_zz": 4.171, "gap_ev": {"r2scan": 4.487, "hse06": 5.639, "dielectric_dependent_pbe0": 6.298, "dielectric_dependent_pbe0_with_vibrations": 6.001}, "cations": {"Hf": {"anions_around": 6.143, "median_bond_angstrom": 2.092}, "Sc": {"anions_around": 6.0, "median_bond_angstrom": 2.116}}, "largest_force_left_ev_angstrom": 0.021, "structure_from_learned_potential": {"lattice_angstrom": [[10.79, 0.0, 0.0], [0.0, 10.79, 0.0], [0.0, 0.0, 10.79]], "sites_fractional": [["O", 0.0832, 0.1289, 0.9461], ["Hf", 0.3942, 0.8669, 0.2491], ["Hf", 0.4205, 0.3486, 0.8135], ["O", 0.5394, 0.3907, 0.9728], ["Hf", 0.8499, 0.8791, 0.4886], ["Hf", 0.614, 0.6493, 0.1764], ["O", 0.053, 0.4088, 0.8871], ["O", 0.8039, 0.3052, 0.3489], ["Sc", 0.6305, 0.3866, 0.5733], ["O", 0.2225, 0.61, 0.9631], ["O", 0.4041, 0.0226, 0.127], ["O", 0.4593, 0.5417, 0.8033], ["O", 0.4805, 0.5212, 0.505], ["O", 0.508, 0.8773, 0.8741], ["Sc", 0.3874, 0.7175, 0.9244], ["Sc", 0.6346, 0.544, 0.8703], ["O", 0.3027, 0.0436, 0.7735], ["O", 0.7117, 0.7049, 0.8104], ["O", 0.5121, 0.7443, 0.6249], ["Hf", 0.6157, 0.0571, 0.4408], ["O", 0.6639, 0.8638, 0.4606], ["Hf", 0.3604, 0.0616, 0.5969], ["O", 0.7921, 0.4288, 0.8876], ["O", 0.9233, 0.051, 0.1249], ["O", 0.7233, 0.3013, 0.1082], ["O", 0.3675, 0.2484, 0.6572], ["O", 0.244, 0.6303, 0.5264], ["O", 0.8051, 0.8656, 0.6675], ["O", 0.0005, 0.1604, 0.3286], ["Hf", 0.1888, 0.6831, 0.1303], ["O", 0.208, 0.2656, 0.183], ["Hf", 0.3187, 0.1439, 0.2751], ["O", 0.7161, 0.0802, 0.9991], ["Hf", 0.4045, 0.0135, 0.9362], ["O", 0.2173, 0.9836, 0.2567], ["O", 0.0382, 0.5668, 0.1508], ["O", 0.5392, 0.0202, 0.6178], ["Sc", 0.1051, 0.4208, 0.2622], ["Hf", 0.0329, 0.9723, 0.2635], ["O", 0.0467, 0.2535, 0.6053], ["O", 0.0017, 0.9362, 0.8179], ["Sc", 0.8675, 0.2213, 0.1959], ["Hf", 0.1326, 0.2857, 0.0053], ["O", 0.9656, 0.5039, 0.3588], ["Sc", 0.4089, 0.4023, 0.1121], ["Sc", 0.6149, 0.8569, 0.7217], ["O", 0.7954, 0.6152, 0.1143], ["Hf", 0.6037, 0.6775, 0.474], ["O", 0.266, 0.88, 0.9422], ["O", 0.8303, 0.8764, 0.9755], ["Sc", 0.8925, 0.5332, 0.5257], ["Sc", 0.9155, 0.4997, 0.0123], ["O", 0.2433, 0.7476, 0.3243], ["O", 0.2573, 0.4506, 0.712], ["O", 0.4998, 0.1733, 0.8866], ["O", 0.8505, 0.8738, 0.2828], ["Sc", 0.338, 0.574, 0.3732], ["Hf", 0.1381, 0.7791, 0.51], ["O", 0.8413, 0.1948, 0.8324], ["Sc", 0.1841, 0.8911, 0.7789], ["O", 0.2767, 0.714, 0.7639], ["O", 0.5874, 0.2429, 0.4554], ["Sc", 0.3818, 0.6094, 0.6513], ["O", 0.0445, 0.7968, 0.1834], ["Hf", 0.1279, 0.5849, 0.7913], ["O", 0.3046, 0.3344, 0.9602], ["Hf", 0.905, 0.2156, 0.4797], ["Hf", 0.2144, 0.3239, 0.5701], ["O", 0.5922, 0.8439, 0.1749], ["Hf", 0.9128, 0.0516, 0.9299], ["Hf", 0.6732, 0.2539, 0.9302], ["Hf", 0.7352, 0.9543, 0.1391], ["O", 0.0294, 0.9352, 0.4475], ["O", 0.9858, 0.341, 0.1161], ["O", 0.8028, 0.0669, 0.5047], ["O", 0.821, 0.3485, 0.5896], ["Hf", 0.9109, 0.6682, 0.2608], ["O", 0.3634, 0.7511, 0.1116], ["O", 0.7138, 0.5605, 0.57], ["Sc", 0.6253, 0.3113, 0.2708], ["O", 0.5438, 0.4816, 0.2295], ["O", 0.6042, 0.3511, 0.7477], ["O", 0.5476, 0.636, 0.0069], ["O", 0.219, 0.4155, 0.4142], ["Hf", 0.8838, 0.7809, 0.8231], ["O", 0.7336, 0.6484, 0.3369], ["O", 0.9495, 0.7145, 0.4605], ["O", 0.4551, 0.2572, 0.2172], ["O", 0.2456, 0.9096, 0.5836], ["O", 0.2705, 0.1693, 0.4598], ["O", 0.9772, 0.6402, 0.8988], ["O", 0.44, 0.0101, 0.3819], ["Sc", 0.9209, 0.3507, 0.7546], ["O", 0.6902, 0.0889, 0.2643], ["O", 0.0013, 0.5042, 0.6679], ["O", 0.2697, 0.5196, 0.202], ["O", 0.061, 0.7479, 0.6873], ["O", 0.4823, 0.7047, 0.3307]]}, "structure_after_r2scan": {"lattice_angstrom": [[10.737, 0.054, 0.134], [0.054, 10.771, 0.048], [0.134, 0.048, 10.844]], "sites_fractional": [["O", 0.0854, 0.1299, 0.9461], ["Hf", 0.3919, 0.867, 0.2469], ["Hf", 0.4206, 0.3468, 0.8127], ["O", 0.5373, 0.3896, 0.9723], ["Hf", 0.85, 0.8805, 0.4916], ["Hf", 0.6113, 0.6499, 0.1738], ["O", 0.0522, 0.4082, 0.8873], ["O", 0.8011, 0.3055, 0.3507], ["Sc", 0.633, 0.3865, 0.5713], ["O", 0.2238, 0.6082, 0.9629], ["O", 0.4023, 0.0231, 0.1236], ["O", 0.4578, 0.5421, 0.8053], ["O", 0.4823, 0.519, 0.5043], ["O", 0.5076, 0.8756, 0.8718], ["Sc", 0.3901, 0.7138, 0.923], ["Sc", 0.6355, 0.5428, 0.8638], ["O", 0.3022, 0.04, 0.7742], ["O", 0.7152, 0.7046, 0.8065], ["O", 0.5119, 0.7423, 0.6265], ["Hf", 0.6151, 0.0584, 0.4385], ["O", 0.6655, 0.8623, 0.4651], ["Hf", 0.3582, 0.0609, 0.5974], ["O", 0.7925, 0.4289, 0.8879], ["O", 0.9258, 0.0497, 0.1249], ["O", 0.7235, 0.307, 0.1096], ["O", 0.3652, 0.2457, 0.66], ["O", 0.2463, 0.6301, 0.5283], ["O", 0.8067, 0.8733, 0.6706], ["O", 0.0011, 0.1612, 0.3257], ["Hf", 0.1894, 0.6824, 0.1277], ["O", 0.2117, 0.2679, 0.1816], ["Hf", 0.3194, 0.1438, 0.2758], ["O", 0.7188, 0.084, 0.0057], ["Hf", 0.4022, 0.0113, 0.9345], ["O", 0.218, 0.9842, 0.2578], ["O", 0.037, 0.567, 0.1502], ["O", 0.5369, 0.0187, 0.6151], ["Sc", 0.1048, 0.4211, 0.2624], ["Hf", 0.0333, 0.9714, 0.263], ["O", 0.048, 0.2525, 0.6026], ["O", 0.0028, 0.9378, 0.8169], ["Sc", 0.8634, 0.2193, 0.1975], ["Hf", 0.1313, 0.2858, 0.0062], ["O", 0.9642, 0.504, 0.3603], ["Sc", 0.4042, 0.3992, 0.1118], ["Sc", 0.6152, 0.8569, 0.7167], ["O", 0.7961, 0.6189, 0.1154], ["Hf", 0.6021, 0.678, 0.4721], ["O", 0.264, 0.8763, 0.945], ["O", 0.8303, 0.8775, 0.976], ["Sc", 0.8944, 0.535, 0.5294], ["Sc", 0.9128, 0.4989, 0.0154], ["O", 0.24, 0.7473, 0.3262], ["O", 0.2588, 0.4502, 0.7122], ["O", 0.5003, 0.1715, 0.8865], ["O", 0.8503, 0.8734, 0.285], ["Sc", 0.3384, 0.5729, 0.3723], ["Hf", 0.1395, 0.7793, 0.5091], ["O", 0.8419, 0.1946, 0.8327], ["Sc", 0.185, 0.8885, 0.7796], ["O", 0.2766, 0.7138, 0.7647], ["O", 0.5842, 0.2427, 0.4556], ["Sc", 0.3824, 0.6078, 0.6516], ["O", 0.0458, 0.7975, 0.1831], ["Hf", 0.1273, 0.5837, 0.7924], ["O", 0.3034, 0.3351, 0.9595], ["Hf", 0.9061, 0.2165, 0.4782], ["Hf", 0.2153, 0.3255, 0.5709], ["O", 0.5921, 0.8445, 0.1739], ["Hf", 0.9151, 0.0527, 0.9306], ["Hf", 0.6723, 0.2541, 0.9333], ["Hf", 0.7377, 0.9526, 0.1408], ["O", 0.0299, 0.9353, 0.4464], ["O", 0.9849, 0.3414, 0.1184], ["O", 0.8024, 0.0687, 0.5013], ["O", 0.8238, 0.3505, 0.5898], ["Hf", 0.9094, 0.6689, 0.2617], ["O", 0.367, 0.7473, 0.1124], ["O", 0.7133, 0.5624, 0.5696], ["Sc", 0.622, 0.3163, 0.2716], ["O", 0.5343, 0.4839, 0.2282], ["O", 0.6059, 0.3529, 0.7464], ["O", 0.5539, 0.6365, 0.0033], ["O", 0.2178, 0.4161, 0.4144], ["Hf", 0.8845, 0.7825, 0.8231], ["O", 0.7303, 0.6465, 0.3338], ["O", 0.9484, 0.7146, 0.4629], ["O", 0.4573, 0.2551, 0.2168], ["O", 0.2441, 0.9093, 0.5833], ["O", 0.2737, 0.1713, 0.4604], ["O", 0.9758, 0.6403, 0.901], ["O", 0.4427, 0.0087, 0.3766], ["Sc", 0.9215, 0.3506, 0.7554], ["O", 0.694, 0.09, 0.2637], ["O", 0.0042, 0.5033, 0.669], ["O", 0.2684, 0.5205, 0.2028], ["O", 0.0594, 0.7463, 0.6888], ["O", 0.4805, 0.7068, 0.3324]]}, "run_times": ["r²SCAN and HSE06 on the channel's crystal in our DFT code (8 atoms): 26 s on 16 vCPUs (Intel Xeon).", "melt, quench and vibrations of the glass with PET-MAD, 6 runs (98 atoms): 1,134 to 1,281 s each on 4 vCPUs (Intel Xeon).", "r²SCAN relaxation of the glass in our DFT code, 6 runs (98 atoms): 154 to 332 s each on 16 vCPUs (AMD EPYC, Intel Xeon).", "levels of the glass in our DFT code, once with HSE06 and twice with dielectric-dependent PBE0, 6 runs (98 atoms): 350 to 711 s each on 16 vCPUs (AMD EPYC, Intel Xeon).", "melt and quench of the insulator on the channel with PET-MAD, 10 runs (216 atoms): 614 to 1,482 s each on 16 vCPUs (AMD EPYC, Intel Xeon).", "r²SCAN relaxation of the stack in our DFT code, 10 runs (216 atoms): 153 to 453 s each on 16 vCPUs (AMD EPYC, Intel Xeon)."]}